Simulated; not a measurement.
{"formula": "Ca2Cu4AlGe3", "space_group": "P-4m2", "property": "electric field gradients and quadrupole couplings", "method": {"name": "r²SCAN", "program": "dft", "known_error": "In our tests on 74 crystals, 83 quadrupole couplings of various elements lay typically 10% from the measured ones, and within 25% four times in five, though small ones can be far off."}, "caution": "Some of these results are doubtful; see the notes after them.", "values": {"sites": null}, "structure": {"cell": {"a": 4.062, "c": 10.364}, "sites": [["Ca", "2g", 0, 0.5, 0.2417], ["Cu", "1a", 0, 0, 0], ["Cu", "1b", 0.5, 0.5, 0], ["Cu", "2g", 0, 0.5, 0.637], ["Al", "1c", 0.5, 0.5, 0.5], ["Ge", "1d", 0, 0, 0.5], ["Ge", "2g", 0, 0.5, 0.8693]], "relaxed_in": "r²SCAN", "starting_structure": "a calculated one from the Alexandria database"}, "ground_state": {"method": "r²SCAN", "program": "dft", "energy_above_hull_meV_per_atom": 43, "magnetic_order": "none"}, "notes_on_the_results": {"notes": ["The gradients are for atoms at rest. Vzz is the tensor's principal value of largest size, in 10²¹ V/m², and η its asymmetry. C_Q is the size of eQVzz/h, for ⁶³Cu, which has spin 3/2 and Q = −220 mb (Stone, IAEA, INDC(NDS)-0833, 2021). A site's number counts its element's sites in the structure's order. None is given as a value, since a gradient at Cu didn't settle.", "The gradient at Cu1 didn't settle, since its Vzz of about +0.15 changes by 0.05 on a coarser mesh of k-points.", "At Cu2, Vzz = +0.33 along c and η = 0, so ⁶³Cu has C_Q = 1.76 MHz and its NQR line at 0.878 MHz. A coarser mesh of k-points changes it by 16%.", "At Cu3, Vzz = +1.97 at right angles to c and η = 0.64, so ⁶³Cu has C_Q = 10.5 MHz and its NQR line at 5.60 MHz.", "By Löwdin's projections, Cu2's d orbitals hold 9.69 electrons, and dxy + dx²−y² − (dxz + dyz)/2 − dz² is +0.01, with z along the axis of Vzz; Cu3's d orbitals hold 9.70 electrons, and dxy + dx²−y² − (dxz + dyz)/2 − dz² is +0.01, with z along the axis of Vzz. These counts move charge from anions to cations, so they compare only between sites with like neighbours, and to about 0.03 electron. A positive imbalance makes Vzz more positive, but uneven p orbitals, which aren't counted, often outweigh it.", "Vzz at other sites: Ca +1.18, Al −2.14, Ge1 −4.25, Ge2 +0.71.", "At another element's site that isn't called unsure, a coarser mesh of k-points may change the gradient by up to a quarter, or by 0.04 × 10²¹ V/m² where it is small."]}, "run_times": {"this_property": ["r²SCAN single point with electric field gradients, 2 runs (10 atoms): 20 s (2,312 k-points) and 50 s (1,152 k-points) on 16 vCPUs.", "r²SCAN single point (10 atoms, 576 k-points): 1.9 min on 4 vCPUs (Intel Xeon).", "Together these used 26 vCPU-minutes."]}}